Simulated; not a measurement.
{"material": "amorphous SiO₂/largely crystalline HfO₂ with an oxide layer of 50% Sn and 50% Ti, at 10.9×10¹⁴ cations/cm²", "family": "thinner and thicker dipole layers between amorphous silica and largely crystalline hafnia", "design": {"dopant": "Ti", "codopant": "Sn", "share": 50, "cations": 12}, "added_cations_1e14_per_cm2": {"Sn": 5.44, "Ti": 5.44}, "method": "Learned potentials made this structure. NEP89 quenched the two films, and PET-MAD relaxed them, and then, with every mass set to 25 u, melted the middle of the stack at 5000 K, held it at 3200 K for 4.5 ps, cooled it to 1400 K in 9 ps and then to 100 K, and relaxed it. r²SCAN at 500 eV (PAW, Γ point, dipole correction) then relaxed it for up to 12 steps, towards 0.12 eV/Å. Atoms tagged 0 stayed where the potentials put them, and those tagged 2 moved as one body. The undoped stacks' and crystalline oxides' values were calculated beforehand in the DFT code, with the same PAW files. A threshold shift is the vacuum step of a blank, which is the same stack with a layer of HfO₂, less this stack's. The blank's layer has as many cations as this one. What HSE06 adds to the blank is taken from a blank with eight. No cell was tested for whether bonds still join the silica to the hafnia.", "check_against_measurements": "At this dose the method failed its check. With La, Al and Y, mean shifts from the blank were 0.37 V off, where predicting no shift gives 0.29, though the three came out in the measured order. From the stack with no layer, which wasn't the check's zero, they were 0.20 V off. The measured values were interpolated or scaled from other doses, and the other elements and quantities are unchecked at this one. No measured shift was compared for Sn. Measured with Ti alone, in other stacks: about +0.25 V for 1 nm of its oxide (Maeng et al., Applied Physics Letters 96, 082905, 2010).", "limits": "There is no silicon channel, gate metal or fixed charge, and the layer was put at the interface by hand. The potentials have no explicit long-range electrostatics. PET-MAD's energies favour large dipoles more than r²SCAN's do, so it probably exaggerates differences between layers. The slab's free faces can set its gap. The melt's height is fixed by an assumed volume for each oxide, which the added thickness mostly repeats.", "note": "This is one small glass. Its step scatters from glass to glass by 0.6 to 1.2 V, depending on the layer, so only the mean of many is a prediction. A state's shares are as the DFT code divides it among the atoms, and another division would give other shares.", "zero_of_the_shifts": "The blank only adds HfO₂ to HfO₂, which should shift nothing, yet its vacuum step lies 0.41 ± 0.05 V from that of the stack with no layer, for an unknown cause. So the zero of these shifts is unsure by about that much, and those from the blank were mostly more negative than the measured ones. This layer's mean shift is negative from the blank and positive from the stack with no layer, so the calculation doesn't show which way it moves a threshold.", "threshold_shift_of_all_cells_V": {"mean": -0.137, "standard_error": 0.065, "cells": 120, "mean_from_the_stack_with_no_layer": 0.294}, "r2SCAN": {"vacuum_step_hafnia_less_silica_eV": -1.99, "slab_gap_eV": 2.668, "highest_filled_state_shares": {"O": 0.96, "Si": 0.03, "Hf": 0.01, "Sn": 0.01, "Ti": 0.0}, "lowest_empty_state_shares": {"O": 0.2, "Si": 0.0, "Hf": 0.02, "Sn": 0.03, "Ti": 0.74}, "threshold_shift_V": 0.879, "largest_force_left_eV_per_angstrom": 0.105, "dopants": {"Sn": {"effective_coordination_number": 5.0, "oxygen_bond_angstrom": 2.034, "share_of_its_oxygens_on_Si": 0.37, "share_of_its_oxygens_on_Hf": 0.44}, "Ti": {"effective_coordination_number": 4.19, "oxygen_bond_angstrom": 1.873, "share_of_its_oxygens_on_Si": 0.15, "share_of_its_oxygens_on_Hf": 0.54}}, "Si_O_Si_bridges": 41, "oxygens_on_one_Si": 14, "O_O_bonds": 0}, "structure_from_the_learned_potentials": {"cell_angstrom": [10.5, 10.5, 31.0], "elements": "O O O Si O Si Si Si O O O O O O Si O Si Si O O O O O O Si O Si O O Si Si Si O Si O O O Si Si O O O O O O O O Si O O O Si O Si O O O O O O Si O Si O Si O Si O Si O Si O O O O O O O Hf O O O O O O Hf Hf Hf O Hf O Hf O O Hf O O O O O O O O O O Hf O O Hf O O O O Hf O Hf Hf O O O O Hf O Hf O O Hf O O O Hf Hf O O Hf Hf Hf Hf O Hf Hf O O Hf Sn O O O O Ti O Sn O Sn O Ti O O O O Sn O Ti O O O Sn O O O O Ti Sn Ti O O O O O Ti", "tags": "101000111111111001111000110001010101111100111011101011100000001001110000112112112122122211111222121211211222112211112222212112211111212222212221111111111111111111111111111111111111", "positions_angstrom": [[5.839, 7.009, 11.798], [4.009, 0.845, 6.067], [9.426, 0.003, 11.966], [4.506, 9.771, 6.182], [3.148, 3.468, 6.534], [2.521, 4.906, 7.131], [4.006, 4.033, 9.818], [9.241, 2.98, 9.624], [5.033, 8.697, 13.632], [0.612, 4.971, 14.913], [9.513, 2.463, 13.164], [2.223, 9.373, 12.126], [1.733, 1.507, 12.124], [0.553, 9.629, 16.762], [4.408, 9.934, 14.455], [4.399, 2.02, 8.427], [7.486, 9.611, 6.373], [4.818, 1.248, 9.846], [9.664, 0.271, 14.577], [3.569, 0.592, 10.635], [7.306, 9.034, 12.222], [7.993, 0.663, 6.232], [10.472, 0.589, 6.617], [8.596, 8.468, 5.959], [6.323, 8.004, 12.96], [4.875, 5.219, 10.437], [9.773, 7.464, 6.515], [3.448, 8.718, 5.471], [9.188, 4.302, 8.644], [2.858, 0.346, 12.058], [3.411, 1.947, 7.13], [0.053, 8.028, 16.825], [0.634, 7.739, 5.626], [9.033, 0.88, 13.254], [2.069, 1.305, 7.788], [3.496, 7.516, 10.75], [1.699, 6.808, 12.646], [8.867, 8.964, 11.821], [1.416, 2.922, 11.348], [8.321, 3.326, 10.978], [2.666, 6.396, 6.423], [0.243, 10.16, 9.012], [8.984, 8.624, 10.242], [5.076, 2.779, 10.44], [10.279, 7.46, 15.388], [9.349, 5.873, 6.442], [5.79, 10.41, 9.718], [2.088, 7.872, 11.5], [1.016, 7.921, 10.288], [8.902, 1.745, 8.51], [5.57, 0.096, 15.406], [9.834, 4.478, 7.156], [2.615, 3.529, 10.443], [8.492, 3.634, 12.601], [0.202, 2.723, 10.282], [1.863, 9.152, 7.311], [10.144, 7.732, 8.092], [6.03, 9.548, 5.6], [9.42, 3.087, 6.351], [0.948, 4.583, 7.305], [9.185, 1.55, 6.91], [3.348, 5.159, 8.488], [4.921, 6.812, 10.502], [7.209, 9.273, 7.936], [2.166, 7.961, 6.197], [5.411, 5.197, 14.952], [10.364, 8.619, 9.416], [8.924, 5.144, 13.076], [1.078, 0.036, 7.672], [4.611, 9.432, 7.78], [5.838, 8.989, 8.734], [5.655, 7.423, 9.123], [0.532, 4.434, 21.922], [3.097, 6.108, 19.546], [1.639, 4.358, 25.477], [5.572, 2.674, 19.79], [8.638, 9.681, 19.933], [4.078, 0.849, 25.527], [9.81, 0.825, 20.192], [8.259, 4.259, 21.263], [1.674, 2.611, 23.52], [5.576, 6.119, 20.046], [1.638, 0.858, 25.473], [6.891, 7.852, 25.478], [0.831, 0.883, 21.805], [5.516, 4.352, 24.004], [0.268, 4.355, 24.001], [8.184, 6.101, 25.101], [8.07, 1.954, 19.582], [7.065, 2.432, 21.372], [6.535, 7.454, 17.512], [1.786, 6.101, 21.395], [5.722, 4.292, 21.813], [4.081, 4.351, 25.528], [5.515, 0.85, 24.005], [9.329, 0.854, 25.529], [5.535, 2.7, 16.265], [1.676, 9.603, 23.519], [5.643, 0.789, 18.269], [9.332, 4.353, 25.527], [10.419, 1.316, 18.25], [0.507, 7.863, 21.843], [9.647, 2.606, 23.711], [0.628, 9.542, 19.888], [8.266, 6.24, 19.607], [8.182, 9.601, 25.103], [9.652, 9.606, 23.714], [4.399, 2.601, 23.714], [7.202, 9.621, 21.426], [2.949, 4.384, 21.431], [6.926, 6.104, 23.518], [9.65, 6.103, 23.708], [5.729, 7.911, 21.883], [4.457, 4.37, 20.046], [8.279, 7.778, 21.592], [6.869, 2.684, 18.014], [8.181, 2.603, 25.104], [4.401, 9.6, 23.711], [6.927, 9.597, 23.52], [6.89, 4.355, 25.474], [1.64, 7.852, 25.471], [9.541, 0.662, 16.492], [1.677, 6.1, 23.515], [9.646, 7.915, 20.026], [0.329, 2.771, 20.191], [4.401, 6.101, 23.711], [0.265, 0.856, 24.004], [8.447, 0.898, 21.801], [5.839, 0.792, 21.782], [2.781, 0.806, 18.083], [1.849, 9.503, 21.437], [9.64, 4.468, 19.733], [9.332, 7.851, 25.524], [8.065, 9.999, 17.083], [0.268, 7.852, 23.999], [5.519, 7.85, 24.004], [2.932, 6.1, 25.1], [2.931, 2.602, 25.102], [4.081, 7.85, 25.528], [7.115, 6.057, 21.394], [2.932, 9.599, 25.102], [6.924, 2.601, 23.521], [6.888, 0.852, 25.474], [4.542, 7.917, 20.122], [4.298, 4.274, 16.316], [3.603, 9.996, 20.439], [8.322, 4.121, 18.293], [7.137, 3.561, 13.605], [7.402, 0.924, 13.344], [1.263, 3.418, 14.462], [9.5, 7.712, 17.98], [6.599, 1.817, 14.861], [5.795, 4.596, 17.956], [2.561, 9.433, 17.217], [3.055, 2.139, 20.45], [7.1, 5.414, 14.53], [7.138, 7.156, 14.054], [7.872, 5.456, 16.147], [4.204, 8.743, 18.125], [1.182, 3.886, 12.611], [0.017, 6.45, 13.67], [2.922, 3.402, 15.135], [7.287, 5.877, 17.825], [3.014, 7.774, 21.476], [3.176, 9.455, 15.377], [6.155, 9.111, 19.738], [1.522, 2.494, 17.731], [1.531, 7.584, 17.542], [7.986, 2.052, 16.336], [0.675, 2.176, 15.919], [9.68, 7.929, 12.697], [1.645, 2.844, 21.514], [6.292, 9.437, 17.702], [2.029, 5.776, 18.032], [0.743, 4.373, 18.081], [3.259, 3.618, 18.15], [3.879, 0.515, 13.335], [0.409, 6.144, 19.884], [3.163, 5.848, 16.722], [4.168, 0.992, 19.529]]}, "structure_after_r2SCAN": {"cell_angstrom": [10.5, 10.5, 31.0], "elements": "O O O Si O Si Si Si O O O O O O Si O Si Si O O O O O O Si O Si O O Si Si Si O Si O O O Si Si O O O O O O O O Si O O O Si O Si O O O O O O Si O Si O Si O Si O Si O Si O O O O O O O Hf O O O O O O Hf Hf Hf O Hf O Hf O O Hf O O O O O O O O O O Hf O O Hf O O O O Hf O Hf Hf O O O O Hf O Hf O O Hf O O O Hf Hf O O Hf Hf Hf Hf O Hf Hf O O Hf Sn O O O O Ti O Sn O Sn O Ti O O O O Sn O Ti O O O Sn O O O O Ti Sn Ti O O O O O Ti", "tags": "101000111111111001111000110001010101111100111011101011100000001001110000112112112122122211111222121211211222112211112222212112211111212222212221111111111111111111111111111111111111", "positions_angstrom": [[5.844, 7.045, 11.784], [4.009, 0.845, 6.067], [9.29, 0.19, 11.765], [4.506, 9.771, 6.182], [3.148, 3.468, 6.534], [2.521, 4.906, 7.131], [3.998, 4.045, 9.8], [9.205, 2.978, 9.584], [4.968, 8.818, 13.518], [0.414, 5.132, 14.726], [9.404, 2.633, 13.059], [2.214, 9.469, 12.104], [1.706, 1.604, 12.102], [0.443, 9.916, 16.505], [4.358, 10.072, 14.318], [4.399, 2.02, 8.427], [7.486, 9.611, 6.373], [4.809, 1.264, 9.831], [9.573, 0.407, 14.365], [3.506, 0.63, 10.546], [7.183, 9.208, 12.026], [7.993, 0.663, 6.232], [10.472, 0.589, 6.617], [8.596, 8.468, 5.959], [6.28, 8.171, 12.844], [4.803, 5.246, 10.481], [9.773, 7.464, 6.515], [3.448, 8.718, 5.471], [9.188, 4.302, 8.644], [2.83, 0.446, 11.987], [3.411, 1.947, 7.13], [-0.028, 8.315, 16.586], [0.634, 7.739, 5.626], [8.921, 1.046, 13.073], [2.069, 1.305, 7.788], [3.499, 7.584, 10.77], [1.638, 6.925, 12.627], [8.758, 9.139, 11.671], [1.376, 2.968, 11.248], [8.234, 3.373, 10.871], [2.666, 6.396, 6.423], [0.243, 10.16, 9.012], [8.927, 8.671, 10.144], [5.056, 2.795, 10.442], [10.224, 7.666, 15.189], [9.349, 5.873, 6.442], [5.771, 10.417, 9.72], [2.079, 7.964, 11.48], [1.0, 7.963, 10.28], [8.902, 1.745, 8.51], [5.526, 0.211, 15.305], [9.834, 4.478, 7.156], [2.586, 3.51, 10.342], [8.391, 3.785, 12.452], [0.152, 2.692, 10.236], [1.863, 9.152, 7.311], [10.144, 7.732, 8.092], [6.03, 9.548, 5.6], [9.42, 3.087, 6.351], [0.948, 4.583, 7.305], [9.185, 1.55, 6.91], [3.348, 5.159, 8.488], [4.9, 6.839, 10.498], [7.209, 9.273, 7.936], [2.166, 7.961, 6.197], [5.301, 5.473, 14.618], [10.346, 8.634, 9.393], [8.801, 5.321, 12.865], [1.078, 0.036, 7.672], [4.611, 9.432, 7.78], [5.838, 8.989, 8.734], [5.655, 7.423, 9.123], [0.426, 4.793, 21.58], [3.012, 6.459, 19.217], [1.544, 4.717, 25.135], [5.479, 3.046, 19.473], [8.575, 10.022, 19.65], [3.983, 1.208, 25.185], [9.716, 1.167, 19.896], [8.155, 4.601, 20.955], [1.579, 2.97, 23.178], [5.512, 6.466, 19.672], [1.543, 1.217, 25.131], [6.796, 8.211, 25.136], [0.715, 1.221, 21.483], [5.421, 4.711, 23.662], [0.173, 4.714, 23.659], [8.089, 6.46, 24.759], [7.968, 2.284, 19.271], [6.971, 2.789, 21.044], [6.441, 7.776, 17.153], [1.697, 6.457, 21.056], [5.61, 4.668, 21.48], [3.986, 4.71, 25.186], [5.42, 1.209, 23.663], [9.234, 1.213, 25.187], [5.391, 2.956, 15.975], [1.581, 9.962, 23.177], [5.554, 1.124, 18.006], [9.237, 4.712, 25.185], [10.329, 1.632, 17.97], [0.418, 8.223, 21.508], [9.552, 2.965, 23.369], [0.581, 9.878, 19.536], [8.184, 6.584, 19.32], [8.087, 9.96, 24.761], [9.557, 9.965, 23.372], [4.304, 2.96, 23.372], [7.098, 9.968, 21.081], [2.838, 4.732, 21.072], [6.831, 6.462, 23.176], [9.555, 6.462, 23.366], [5.633, 8.256, 21.541], [4.364, 4.735, 19.709], [8.184, 8.128, 21.291], [6.774, 3.022, 17.714], [8.086, 2.962, 24.762], [4.306, 9.959, 23.369], [6.832, 9.956, 23.178], [6.796, 4.714, 25.132], [1.545, 8.21, 25.129], [9.439, 0.938, 16.239], [1.582, 6.458, 23.173], [9.554, 8.253, 19.734], [0.254, 3.113, 19.865], [4.306, 6.46, 23.369], [0.17, 1.215, 23.662], [8.34, 1.26, 21.489], [5.724, 1.144, 21.426], [2.701, 1.147, 17.793], [1.771, 9.856, 21.098], [9.556, 4.821, 19.442], [9.237, 8.21, 25.182], [7.982, 10.299, 16.86], [0.173, 8.211, 23.657], [5.424, 8.209, 23.662], [2.837, 6.459, 24.758], [2.836, 2.961, 24.76], [3.986, 8.209, 25.186], [7.015, 6.417, 21.061], [2.837, 9.958, 24.76], [6.829, 2.96, 23.179], [6.793, 1.21, 25.132], [4.449, 8.254, 19.783], [4.2, 4.585, 15.998], [3.534, 10.325, 20.121], [8.197, 4.464, 18.037], [7.02, 3.735, 13.411], [7.286, 1.076, 13.177], [1.147, 3.622, 14.25], [9.387, 8.023, 17.707], [6.469, 2.042, 14.623], [5.666, 4.918, 17.607], [2.427, 9.76, 16.998], [2.97, 2.444, 20.19], [7.013, 5.647, 14.25], [7.166, 7.426, 13.953], [7.741, 5.659, 15.879], [4.098, 9.06, 17.828], [1.088, 4.026, 12.418], [-0.109, 6.634, 13.506], [2.811, 3.666, 14.916], [7.169, 6.206, 17.525], [2.92, 8.121, 21.138], [3.061, 9.679, 15.173], [6.09, 9.42, 19.383], [1.425, 2.812, 17.455], [1.444, 7.892, 17.311], [7.878, 2.331, 16.066], [0.59, 2.388, 15.664], [9.58, 8.154, 12.599], [1.561, 3.188, 21.186], [6.155, 9.773, 17.326], [1.942, 6.068, 17.712], [0.629, 4.687, 17.768], [3.139, 3.971, 17.876], [3.926, 0.683, 13.196], [0.322, 6.484, 19.562], [3.059, 6.159, 16.385], [4.111, 1.333, 19.241]]}, "run_times": ["melt and quench of 2 cells with the learned potential PET-MAD, 64 runs (180 atoms): 2,502 to 6,397 s each on 4 vCPUs (AMD EPYC, Intel Xeon).", "r²SCAN relaxation, 127 runs (180 atoms): 124 to 801 s each on 16 vCPUs (AMD EPYC, Intel Xeon).", "HSE06 single point, 4 runs (180 atoms): 538 to 1,555 s each on 16 vCPUs (AMD EPYC, Intel Xeon)."]}